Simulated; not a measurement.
{"formula": "Rb3InOS2", "space_group": "C2/m", "property": "spin–orbit splittings at the band edges", "method": {"name": "r²SCAN with spin–orbit coupling", "program": "dft", "known_error": "In our tests on 11 semiconductors with no atom heavier than tellurium, r²SCAN's split-off energies were typically 5% under the measured ones (in Carrier and Wei, arXiv:cond-mat/0403409), while its gaps are usually too narrow, and its spin splittings have had only one test against measurement (Sakano et al., arXiv:1205.3005)."}, "notes": ["The bands, and so the gap, were made self-consistent with spin–orbit coupling, with no atom moved.", "The crystal has an inversion, which with time reversal keeps every level twofold, so no band's spins are split.", "Coordinates of k are in the reciprocal axes of the conventional cell.", "The remaining notes are on the crystal's structure and ground state.", "The gap of an oxide of Zn, Cd, In or tetravalent Sn in r²SCAN+rVV10 is often half the real one."], "values": {"r²SCAN_gap_without_the_coupling_eV": 2.53, "r²SCAN_gap_with_the_coupling_eV": 2.53, "valence_top_at": "near k = (0, 0.96, 0)", "conduction_bottom_at": "Γ", "valence_spin_splitting_meV": 0, "valence_spin_splitting_coefficient_α_eV_Å": 0, "conduction_spin_splitting_meV": 0, "conduction_spin_splitting_coefficient_α_eV_Å": 0}, "structure": {"cell": {"a": 8.636, "b": 13.712, "c": 7.038, "beta": 99.54}, "sites": [["Rb", "4g", 0, 0.1642, 0], ["Rb", "4h", 0, 0.2402, 0.5], ["Rb", "4i", 0.368, 0, 0.1802], ["In", "4i", 0.1621, 0, 0.6292], ["O", "4i", 0.0763, 0, 0.3293], ["S", "8j", 0.1958, 0.3574, 0.2282]], "relaxed_in": "r²SCAN+rVV10", "starting_structure": "a calculated one, made by putting other elements into a structure from the Materials Project or the Crystallography Open Database and relaxing it with the learned potential PET-OMat"}, "ground_state": {"method": "r²SCAN+rVV10", "program": "dft", "energy_above_hull_meV_per_atom": 28, "magnetic_order": "none"}, "notes_on_the_results": {"notes": ["Without the coupling, neither edge is a threefold level that lies clear of the other bands, so no split-off energy is given."]}, "run_times": {"this_property": ["r²SCAN single point (14 atoms, 24 k-points): 12 s on 4 vCPUs (Intel Xeon).", "r²SCAN single point (14 atoms, 120 k-points): 14 s on 16 vCPUs (Intel Xeon).", "r²SCAN single point with band energies (14 atoms, 24 k-points, bands at 80 k-points): 8 s on 16 vCPUs (AMD EPYC).", "r²SCAN single point with band energies, 2 runs (14 atoms, 24 k-points): 7 s (bands at 11 k-points) and 8 s (bands at 21 k-points) on 4 vCPUs (AMD EPYC).", "r²SCAN+SOC single point with band energies (14 atoms, 24 k-points, with a search for the band edges over many further k-points): 10 s on 16 vCPUs (AMD EPYC).", "Together these used 10 vCPU-minutes."]}}